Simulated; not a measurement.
{"formula": "Ba3SrAu4", "space_group": "Im-3m", "property": "relaxed structure and formation energy", "method": {"name": "r²SCAN", "program": "our DFT code", "known_error": "On alloys and other crystals with few anions or none in our tests, it missed measured formation enthalpies by 0.05 eV per atom and volumes by 1.5% on average. Its competing phases and elements may have used any of our builds. Put on one zero, their energies agreed within 0.13 meV per atom in nine of ten, but about one magnetic run in fifty ended in another state."}, "notes": ["A learned potential took the relaxation's first steps, and DFT finished it. No distortion of lower symmetry was looked for, except any that an order of spins or orbitals brings, so the crystal may be unstable against one.", "The values with spin–orbit coupling rest on a further run, with no atom moved. All the others leave it out. In our tests on six compounds, our DFT code and VASP differed by 0.01 eV per atom on average in the coupling's effect on the formation energy.", "The hull is built from a list of measured and predicted phases of these elements, in the same method. Most of those were relaxed by a learned potential and then loosely by DFT, which in a few left the potential's cell as it was.", "In our tests the cohesive energies of 22 transition metals missed by 0.4 eV per atom on average, and a compound carries its elements' errors in proportion.", "The states at the Fermi level are averaged over about 0.1 eV.", "The formation energy is relative to bcc Ba, fcc Sr (ferromagnetic in r²SCAN, unlike the real metal; the moments lower that metal by about 8 meV per Sr atom) and fcc Au.", "Our list of phases has no other structure of this formula, so none was compared."], "values": {"formation_energy_eV_per_atom": -0.757, "energy_above_hull_meV_per_atom": 39, "cohesive_energy_eV_per_atom": 3.46, "band_gap_eV": 0.0, "states_at_fermi_level_per_eV_per_atom": 0.76, "unenhanced_sommerfeld_coefficient_mJ_per_K2_per_mol_of_atoms": 1.78, "density_g_per_cm3": 8.69, "volume_Å3_per_atom": 30.74, "magnetic_order": "none", "formation_energy_with_spin_orbit_eV_per_atom": -0.742, "band_gap_with_spin_orbit_eV": 0.0, "states_at_fermi_level_with_spin_orbit_per_eV_per_atom": 0.73, "dimensions_of_bonding": 3, "is_polar": false, "nearest_neighbours_Å": {"Ba–Au": 3.42, "Sr–Au": 3.42}, "neighbours": {"Ba": "8 Au at 3.42 Å, 4 Ba at 3.95 Å and 2 Sr at 3.95 Å", "Sr": "8 Au at 3.42 Å and 6 Ba at 3.95 Å", "Au": "2 Sr at 3.42 Å and 6 Ba at 3.42 Å"}, "shortest_distances_of_other_pairs_Å": {"Au–Au": 3.95}, "lowest_mixture_of_other_formulas": [{"formula": "BaAu", "space_group": "Pnma", "share_of_atoms": 0.75, "formation_energy_eV_per_atom": -0.789, "structure_is_from": "the Materials Project"}, {"formula": "SrAu", "space_group": "P2_1/m", "share_of_atoms": 0.25, "formation_energy_eV_per_atom": -0.822, "structure_is_from": "the Materials Project"}], "energy_above_that_mixture_meV_per_atom": 39}, "structure": {"cell": {"a": 7.894}, "sites": [["Ba", "6b", 0, 0.5, 0.5], ["Sr", "2a", 0, 0, 0], ["Au", "8c", 0.25, 0.25, 0.25]], "relaxed_in": "r²SCAN", "before_relaxation": {"source": "a calculated one from the Alexandria database", "space_group": "Im-3m", "cell": {"a": 7.974}, "sites": [["Ba", "6b", 0, 0.5, 0.5], ["Sr", "2a", 0, 0, 0], ["Au", "8c", 0.25, 0.25, 0.25]]}}, "notes_on_the_results": {"notes": ["No lower state came from starting with parallel spins. The first, coarse run had moments, which died in the relaxation."]}, "run_times": {"relaxation_and_ground_state": ["The learned potential PET-MAD, first guess at the structure, which DFT may not use (8 atoms): 10 s on 4 vCPUs (AMD EPYC).", "Our DFT code, r²SCAN single point, 5 runs (8 atoms): from 5 s (5×5×5 k-mesh, light settings) to 9 s (8×8×8 k-mesh) on 4 vCPUs (AMD EPYC), summing to 37 s.", "Our DFT code, r²SCAN relaxation, 2 runs (8 atoms, 6×6×6 k-mesh, spin-polarised, 4 steps): 10 to 11 s each on 16 vCPUs (AMD EPYC).", "Our DFT code, r²SCAN single point with band energies (8 atoms, 6×6×6 k-mesh, bands at 50 k-points): 13 s on 4 vCPUs (AMD EPYC).", "Our DFT code, r²SCAN single point with density of states (8 atoms, 5×5×5 k-mesh, 10×10×10 k-mesh for the density of states): 12 s on 4 vCPUs (AMD EPYC).", "Our DFT code, r²SCAN+SOC single point with density of states (8 atoms, 5×5×5 k-mesh, 10×10×10 k-mesh for the density of states): 16 s on 16 vCPUs (AMD EPYC).", "Together these used 15 vCPU-minutes."]}}